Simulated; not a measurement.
{"formula": "YAgAu2", "space_group": "Fm-3m", "property": "orbital make-up of the electronic states", "method": {"name": "r²SCAN, with Löwdin's projections of the states", "program": "our DFT code", "known_error": "In our tests on 61 crystals, our DFT code and VASP agreed within 0.05 eV on a centre and 1 point on a share nine times in ten, but another choice of orbitals often changes a share by 10 to 60% of itself, and typically moves a centre by 0.1 eV, or by 0.3 for an early metal's d and 0.7 for a metal's p."}, "notes": ["Our DFT code projects the states on free atoms' orbitals, made orthogonal by Löwdin's method, and our own script averages over energy, so counts and shares are approximate.", "A shell's centre is the mean energy of the middle 80% of its filled states, over all its element's atoms, and its marks are the means around their 10% and 90% points. Its count includes its share of the bonds, so a formally empty shell has one too.", "Energies are from the Fermi level, and states are counted down to −12 eV, or −17 for Y 4d. A shell may have gaps between its marks, so its centre is a mean and needn't be a level. Weight in a distant band can pull a mark far out, and the centre too.", "Densities of states are of both spins, and are converged to about 5%, except beside narrow peaks and in dips. Those at the Fermi level are averaged over about 0.1 eV, so beside a steep edge they take in its tail.", "The d shell of Y is wide enough to take in part of the neighbours' states, so its weight in the filled states and at the Fermi level can be too high.", "These states are calculated without spin–orbit coupling, which would split Au 5d."], "caution": "Some of these results are doubtful; see the notes after them.", "structure": {"cell": {"a": 6.864}, "sites": [["Y", "4a", 0, 0, 0], ["Ag", "4b", 0.5, 0.5, 0.5], ["Au", "8c", 0.25, 0.25, 0.25]], "relaxed_in": "r²SCAN", "starting_structure": "a calculated one from the Alexandria database"}, "values": {"filled_shells": {"Y 4d": {"electrons_per_atom": 2.2, "centre_eV": -3.08, "lower_mark_eV": -6.1, "upper_mark_eV": -0.3}, "Ag 4d": {"electrons_per_atom": 9.8, "centre_eV": -4.71, "lower_mark_eV": -5.9, "upper_mark_eV": -3.5}, "Au 5d": {"electrons_per_atom": 9.7, "centre_eV": -4.77, "lower_mark_eV": -5.9, "upper_mark_eV": -3.6}}, "states_at_the_fermi_level_per_eV_per_atom": 0.49, "mean_states_per_eV_per_atom_in_ranges_from_the_fermi_level": {"−1.5 to 0 eV": 0.31, "−0.3 to 0 eV": 0.39, "0 to 0.3 eV": 0.51, "0 to 1.5 eV": 0.43}, "shares_at_the_fermi_level_percent": {"Y 4d": 45, "Au 5d": 5, "Ag 4d": 2, "the rest": 49}, "states_at_the_fermi_level_per_eV_per_atom_of_its_element": {"Y 4d": 0.87, "Ag 4d": 0.032, "Au 5d": 0.049}}, "ground_state": {"method": "r²SCAN", "program": "our DFT code", "energy_above_hull_meV_per_atom": 55, "magnetic_order": "none"}, "notes_on_the_results": {"notes": ["Within 1.5 eV of the Fermi level the density of states, per eV and atom and averaged over about 0.1 eV, is highest (0.56) at +0.65 eV. It stays above half of that from −0.58 to +1.23 eV. Within 1.5 eV of the Fermi level it is lowest (0.24) at the upper end of that range.", "The rest of the states lies in shells that aren't named, such as most elements' outer s, or in no orbital, as between the atoms. At the Fermi level it is so large that the named shells are a poor description. Most metals' empty p shells aren't projected on, so their neighbours' counts and shares take in part of that weight."]}, "run_times": {"this_property": ["Our DFT code, r²SCAN single point with density of states (4 atoms, 9×9×9 k-mesh, 17×17×17 k-mesh for the density of states): 24 s on 4 vCPUs (Intel Xeon)."]}}